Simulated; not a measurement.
{"formula": "Ca5Sb3", "space_group": "P6_3/mcm", "property": "surface energy and work function", "of": {"face": "(1 0 -1 1)", "termination": "half a plane of Ca, with Sb at 0.71 Å beneath it as cut"}, "method": {"name": "r²SCAN+rVV10 on a slab", "program": "dft", "known_error": "In our r²SCAN tests on four faces of Fe and Ni, work functions were 0.25 to 1.0 eV too low, and Fe's mean surface energy matched measurement; other magnets' are untested."}, "notes": ["The slab was started in the crystal's magnetic order, and no other was tried at the face.", "The surface stress is rough: in our test on one face of a metal, it went from 0.8 to 1.9 N/m with the mesh and the thickness.", "The cut leaves half of one plane on each side, and a face that ends in a whole plane can have very different values.", "The cut breaks 17.0 Ca–Sb (3.08 to 3.68 Å) and 12.8 Ca–Ca (3.47 to 3.93 Å) bonds per nm², for the two new faces together.", "The slab is bare and stoichiometric. A learned potential (PET-OMat) chose its cut and starting positions, from which r²SCAN+rVV10 relaxed it. A reconstruction may have been missed, and no other thickness was tried.", "The values leave out spin–orbit coupling.", "The remaining notes are on the crystal's structure and ground state.", "A real form can lie above another if it is made at high pressure or temperature. DFT can also misrank two forms, as r²SCAN puts rutile above anatase, and hcp Co above bcc.", "r²SCAN+rVV10 can give a metal moments that are too large, or that the real one lacks, and can choose the wrong order."], "caution": "The crystal's structure or ground state is in some doubt; see the notes after the results.", "structure": {"cell": {"a": 9.012, "c": 6.939}, "sites": [["Ca", "4d", "1/3", "2/3", 0], ["Ca", "6g", 0.2519, 0, 0.25], ["Sb", "6g", 0.6114, 0, 0.25]], "relaxed_in": "r²SCAN+rVV10", "starting_structure": "a measured one from the Crystallography Open Database", "slab": {"atoms": 32, "thickness_A": 10.4, "surface_cell": {"a": 9.01, "b": 11.37, "gamma": 66.7}}}, "values": {"surface_energy_J_per_m2": 0.81, "work_function_eV": 3.26, "tensile_surface_stress_averaged_over_directions_N_per_m": 0.1, "outer_atoms_move_out_from_slab_middle_A": {"Ca": -0.45}}, "ground_state": {"method": "r²SCAN+rVV10", "program": "dft", "energy_above_hull_meV_per_atom": 9, "magnetic_order": "ferromagnetic", "kind_of_order_is_decided_in_this_method": false}, "notes_on_the_results": {"notes": ["Another cut of this face gives 0.83 J/m², as the mean of its two sides.", "The remaining notes are on the crystal's structure and ground state.", "The crystal lies 9 meV per atom above another structure of this formula, one from the Materials Project in space group Pnma.", "The magnetic order is undecided, since a rougher run with opposed spins, which are slight within the atomic spheres, ended near or below parallel spins and wasn't followed up.", "The ground state's bands, in r²SCAN+rVV10, touch or overlap only slightly, and that functional can close a real gap."]}, "run_times": {"this_property": ["The learned potential PET-OMat, first guess at the structure, which DFT may not use (16 atoms): 9 s on 4 vCPUs (Intel Xeon).", "The learned potential PET-OMat, screening and relaxations of candidate slabs, 3 runs (at most 96 atoms): from 74 s (1 face) to 2.9 min (12 faces) on 16 vCPUs, summing to 5.6 min.", "r²SCAN+rVV10 relaxation in a fixed cell, 6 runs (32 atoms, spin-polarised, cell with vacuum): from 69 s (16 k-points, 5 steps) to 5.0 min (16 k-points, 6 steps) on 16 vCPUs (AMD EPYC), summing to 16 min.", "r²SCAN+rVV10 single point, 8 runs (spin-polarised): from 27 s (16 atoms, 360 k-points) to 7.4 min (32 atoms, 30 k-points, cell with vacuum) on 16 vCPUs (AMD EPYC), summing to 20 min.", "r²SCAN+rVV10 single point with band energies (32 atoms, 30 k-points, bands at 14 k-points, spin-polarised, cell with vacuum): 5.8 min on 16 vCPUs (AMD EPYC).", "Together these used 13 vCPU-hours.", "These runs were for 5 cuts of its faces together."]}}